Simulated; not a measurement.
{"formula": "Rb4CaCd3Br12", "space_group": "Im-3m", "property": "Bader charges", "method": {"name": "r²SCAN+rVV10, with Bader's analysis of the density", "program": "our DFT code", "known_error": "In our tests on over 100 crystals, our DFT code's and VASP's mean charges of an element differed by 0.01 e in the median, and by about 0.3 e at most, in perchlorates, where our DFT code's match a calculation with all the electrons."}, "notes": ["Sites are numbered by element in the order of the structure's list, and are given only where an element's atoms differ by 0.05 e or more.", "A Bader charge is not an oxidation state: in a salt it's usually smaller, and in an alloy it also counts how the atoms share the space.", "Our own script averages the atoms' charges, and gives any maximum of the density on a bond between two like atoms of a non-metal or metalloid to those atoms.", "The remaining notes are on the crystal's structure and ground state.", "The gap of a halide in r²SCAN+rVV10 is typically 25 to 35% too narrow, by our tests."], "structure": {"cell": {"a": 11.002}, "sites": [["Rb", "8c", 0.25, 0.25, 0.25], ["Ca", "2a", 0, 0, 0], ["Cd", "6b", 0, 0.5, 0.5], ["Br", "12d", 0.25, 0, 0.5], ["Br", "12e", 0.2545, 0, 0]], "relaxed_in": "r²SCAN+rVV10", "starting_structure": "a calculated one from the Alexandria database"}, "values": {"mean_charges_e": {"Rb": 0.89, "Ca": 1.53, "Cd": 1.11, "Br": -0.7}, "charges_of_unlike_sites_e": {"Br1": -0.67, "Br2": -0.73}, "mean_basin_volumes_Å3": {"Rb": 32.0, "Ca": 12.9, "Cd": 16.3, "Br": 39.7}}, "ground_state": {"method": "r²SCAN+rVV10", "program": "our DFT code", "energy_above_hull_meV_per_atom": 49, "magnetic_order": "none"}, "run_times": {"this_property": ["Our DFT code, r²SCAN+rVV10 single point with Bader charges (20 atoms, 4×4×4 k-mesh): 44 s on 4 vCPUs (Intel Xeon)."]}}